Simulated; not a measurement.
{"formula": "La4MgIn3", "space_group": "I4/mmm", "property": "relaxed structure and formation energy", "method": {"name": "r²SCAN", "program": "dft", "known_error": "On alloys and other crystals with few anions or none in our tests, it missed measured formation enthalpies by 0.05 eV per atom and volumes by 1.5% on average. Its competing phases and elements may have used any of our builds. Put on one zero, their energies agreed within 0.13 meV per atom in nine of ten, but about one magnetic run in fifty ended in another state."}, "notes": ["The hull is built from a list of measured and predicted phases of these elements, in the same method. Most of those were relaxed by a learned potential and then loosely by DFT, which in a few left the potential's cell as it was.", "The states at the Fermi level are averaged over about 0.1 eV.", "A label such as In1 counts that element's sites, in the structure's order.", "The formation energy is relative to double hcp La, hcp Mg and tetragonal In.", "Our list of phases has no other structure of this formula, so none was compared."], "values": {"formation_energy_eV_per_atom": -0.523, "energy_above_hull_meV_per_atom": 36, "cohesive_energy_eV_per_atom": 3.6, "band_gap_eV": 0.0, "states_at_fermi_level_per_eV_per_atom": 0.86, "unenhanced_sommerfeld_coefficient_mJ_per_K2_per_mol_of_atoms": 2.03, "density_g_per_cm3": 6.16, "volume_Å3_per_atom": 31.14, "magnetic_order": "none", "dimensions_of_bonding": 3, "is_polar": false, "nearest_neighbours_Å": {"La–In": 3.4, "La–Mg": 3.44}, "neighbours": {"La": "6 In (2 at 3.40, 2 at 3.44 and 2 at 3.46 Å), 2 Mg at 3.44 Å and 6 La (4 at 3.94, 1 at 3.99 and 1 at 4.03 Å)", "Mg": "8 La at 3.44 Å", "In1": "8 La at 3.44 Å", "In2": "8 La (4 at 3.40 and 4 at 3.46 Å)"}, "shortest_distances_of_other_pairs_Å": {"Mg–In": 3.94, "In–In": 3.94}, "lowest_mixture_of_other_formulas": [{"formula": "La5In3", "space_group": "I4/mcm", "share_of_atoms": 0.5, "formation_energy_eV_per_atom": -0.547, "structure_is_by_analogy": true}, {"formula": "LaMgIn", "space_group": "P-62m", "share_of_atoms": 0.375, "formation_energy_eV_per_atom": -0.542, "structure_is_by_analogy": true}, {"formula": "LaIn", "space_group": "I4/mmm", "share_of_atoms": 0.125, "formation_energy_eV_per_atom": -0.66, "structure_is_from": "our own calculations"}], "energy_above_that_mixture_meV_per_atom": 36}, "structure": {"cell": {"a": 5.575, "c": 16.029}, "sites": [["La", "8g", 0, 0.5, 0.1256], ["Mg", "2a", 0, 0, 0], ["In", "2b", 0, 0, 0.5], ["In", "4e", 0, 0, 0.247]], "relaxed_in": "r²SCAN", "before_relaxation": {"source": "a calculated one from the Alexandria database", "space_group": "I4/mmm", "cell": {"a": 5.557, "c": 16.043}, "sites": [["La", "8g", 0, 0.5, 0.1253], ["Mg", "2a", 0, 0, 0], ["In", "2b", 0, 0, 0.5], ["In", "4e", 0, 0, 0.2473]]}}, "notes_on_the_results": {"notes": ["DFT reaches this structure both by itself and after a learned potential has taken the relaxation's first steps. No distortion of lower symmetry was looked for, except any that an order of spins or orbitals brings, so the crystal may be unstable against one.", "The relaxed crystal is itself among the listed phases, one from Alexandria.", "No lower state came from starting with parallel or opposed spins."]}, "run_times": {"relaxation_and_ground_state": ["The learned potential PET-MAD, first guess at the structure, which DFT may not use (8 atoms): 16 s on 4 vCPUs (AMD EPYC).", "r²SCAN single point, 11 runs (8 atoms): from 5 s (147 k-points, light settings) to 24 s (147 k-points, spin-polarised, light settings) on 4 vCPUs, summing to 2.7 min.", "r²SCAN single point, 2 runs (16 atoms, 100 k-points, spin-polarised, light settings): 12 s each on 16 vCPUs (AMD EPYC).", "r²SCAN relaxation, 2 runs (8 atoms, 243 k-points, spin-polarised, 9 steps): 22 to 27 s each on 16 vCPUs (AMD EPYC).", "r²SCAN relaxation, 3 runs (8 atoms): from 18 s (75 k-points, spin-polarised, 2 steps) to 24 s (147 k-points, 4 steps) on 4 vCPUs, summing to 65 s.", "r²SCAN single point with band energies (8 atoms, 200 k-points, bands at 87 k-points): 20 s on 4 vCPUs (AMD EPYC).", "Together these used 37 vCPU-minutes."]}}